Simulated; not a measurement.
{"formula": "FeSeS", "space_group": "Pmn2_1", "property": "elastic stiffness", "method": {"name": "r²SCAN, from the stresses under strains of about 1% with the atoms relaxed, at 0 K", "program": "dft", "known_error": "In our tests of r²SCAN on semiconductors and insulators without moments, the bulk modulus was typically 6% from the measured one (167 crystals), and the shear modulus 4%, mostly too high (57)."}, "notes": ["The constants are the independent ones, in Voigt's notation, with x along a and y in the plane of a and b.", "The first three moduli are a polycrystal's, as Hill's means of Reuss's and Voigt's bounds, and they give the sound speeds and the Debye temperature. The hydrostatic bulk modulus is a single crystal's, in the limit of zero pressure. The minimum conductivity is Cahill's estimate of what vibrations alone would carry in the same solid fully disordered, at high temperature, and isn't the crystal's.", "An elastically stable crystal can still have unstable vibrations."], "values": {"bulk_modulus_GPa": 138, "shear_modulus_GPa": 116, "young_modulus_GPa": 271, "poisson_ratio": 0.17, "elastically_stable": true, "elastic_constants_GPa": {"C11": 273, "C12": 91.2, "C13": 38.1, "C22": 278, "C23": 39.6, "C33": 355, "C44": 129, "C55": 89.6, "C66": 127}, "density_g_per_cm3": 6.18, "hydrostatic_bulk_modulus_GPa": 138, "bulk_modulus_bounds_GPa": [138, 138], "shear_modulus_bounds_GPa": [113, 118], "universal_anisotropy_index": 0.22, "bulk_over_shear_modulus": 1.19, "young_moduli_along_x_y_z_GPa": [242, 245, 347], "linear_compressibilities_along_x_y_z_per_TPa": [2.52, 2.45, 2.27], "longitudinal_sound_speed_km_per_s": 6.88, "transverse_sound_speed_km_per_s": 4.33, "mean_sound_speed_km_per_s": 4.76, "debye_temperature_K": 576, "minimum_lattice_thermal_conductivity_W_per_m_K": 1.4}, "structure": {"cell": {"a": 3.482, "b": 4.615, "c": 5.583}, "sites": [["Fe", "2a", 0, 0.2353, 0], ["Se", "2a", 0, 0.4583, 0.3757], ["S", "2a", 0, 0.0419, 0.6297]], "relaxed_in": "r²SCAN", "starting_structure": "a calculated one from the Open Quantum Materials Database"}, "ground_state": {"method": "r²SCAN", "program": "dft", "energy_above_hull_meV_per_atom": 33, "magnetic_order": "none"}, "notes_on_the_results": {"notes": ["The remaining notes are on the crystal's structure and ground state.", "Another structure of this formula, one from Alexandria in space group P2_1/c, lies 7 meV per atom below the crystal.", "At its size, the gap in r²SCAN is typically 20 to 40% too narrow, by our tests, and can be under half the real one."]}, "run_times": {"this_property": ["r²SCAN relaxation in a fixed cell for the elastic constants, 6 runs (6 atoms, 200 k-points, 4 steps): 19 to 28 s each on 4 vCPUs (AMD EPYC), summing to 2.2 min."]}}